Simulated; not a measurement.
{"material": "amorphous Ag₆Te₈₇Se₇", "family": "selector and phase-change alloys", "design": {"base": "Te", "second": "Ag", "second_percent": 6, "third": "Se", "third_percent": 7, "fourth": null, "fourth_percent": 0}, "nominal_atomic_percent": {"Ag": 6.0, "Se": 7.0, "Te": 87.0}, "method": "One cell of this glass, which learned potentials quenched from the melt and DFT then relaxed. One cell's values scatter about the glass's. The melts were cooled under a load, which was chosen to bring six trial glasses near their measured densities. So fast a quench leaves more disorder than a real glass has, and the composition may really crystallise or unmix. VASP then calculated the cells in r²SCAN+rVV10 at one k-point, without spin. A cell counts as relaxed if no force is over 0.15 eV/Å. A learned potential proposes how the ions follow a strain or a field, and directions in which it slides are pinned. That can leave one cell's modulus a fifth too high. The moduli are Voigt's averages, an upper bound. Neighbours are counted within 0.4 Å of the sum of their covalent radii but not across four-membered rings, and their means are over the atoms. The mean bond length averages each kind of bond's median. The formation energy is from the elements' crystals and molecules, whose runs had their own cutoff and k-meshes, with no correction. The electrons' responses are plain r²SCAN's. The spectrum is of independent electrons on a finer mesh, with the empty bands raised by HSE06's shift. Tauc's line is fitted where α is 100,000 to 400,000 per cm. The index is at 1550 nm, from that spectrum alone. The index leaves out the defects' absorption, below the Tauc gap or under 0.25 eV in r²SCAN. A nearly gapless cell's index can be a fifth from the others'.", "check_against_measurements": {"summary": "Against measurements on chalcogenide films and glasses, this method's mean error, and its root-mean-square error in a change, were: density 3% low and 4% (32 cases, and 1 with no value); Young's modulus 14% low and 20% (32 cases); index 7% high and 11% (18 cases); dielectric constant κ 4% high and 24% (8 cases, and 2 with no value); Tauc gap 22% low and 29% (27 cases). Over amorphous materials of all sorts, they were 1% high and 2% for 50 bond lengths, and 1% high and 13% for 53 coordination numbers. Between like materials the Tauc gap did no better than predicting no change. There were too few cases to judge dielectric constant κ. No formation energy or thermal conductivity was compared.", "properties": {"density": {"bar": "met", "least_change_taken_as_resolved": "10%"}, "Young's modulus": {"bar": "missed, with an error in a change of 20%, against a bar of 13% and 44% for predicting no change", "least_change_taken_as_resolved": "22%"}, "refractive index": {"bar": "missed, with an error in a change of 11%, against a bar of 3.5% and 22% for predicting no change", "least_change_taken_as_resolved": "13%"}, "mean bond length": {"bar": "missed, with an error in a change of 2.7% among films, against a bar of 2% and 22% for predicting no change", "least_change_taken_as_resolved": "4%"}, "mean coordination number": {"bar": "missed, with an error in a change of 13% (15% among films), against a bar of 10% and 69% for predicting no change", "least_change_taken_as_resolved": "17%"}}, "failed": {"Tauc gap, between like materials": "an error in a change of 29%, against a bar of 9% and 24% for predicting no change"}}, "atoms_in_the_cell": {"Ag": 6, "Se": 7, "Te": 87}, "density_g_per_cm3": 5.926, "youngs_modulus_gpa": 23.37, "mean_coordination": 2.74, "mean_bond_length_angstrom": 2.846, "formation_energy_ev_per_atom": 0.101, "refractive_index": 5.172, "bulk_modulus_gpa": 20.094, "shear_modulus_gpa": 8.946, "hse06_gap_between_levels_at_gamma_ev": 0.492, "failures": ["It gave no response to a field. Its gap in r²SCAN is under 0.25 eV, which is too narrow for a finite field."], "structure_from_the_learned_potential": {"cubic_cell_side_angstrom": 14.795, "positions_angstrom": {"Ag": [[8.572, 5.081, 4.156], [12.494, 3.63, 8.963], [0.552, 12.192, 2.293], [4.018, 6.26, 7.173], [4.866, 13.821, 1.65], [11.211, 1.036, 1.21]], "Se": [[10.185, 4.223, 13.161], [14.556, 9.897, 3.252], [11.193, 7.192, 6.953], [10.332, 3.407, 7.538], [1.992, 12.349, 4.819], [4.662, 2.767, 6.617], [1.347, 3.761, 13.794]], "Te": [[6.693, 5.392, 6.275], [4.756, 13.726, 7.474], [12.657, 4.221, 11.675], [7.425, 11.03, 2.57], [14.21, 0.53, 4.322], [6.996, 10.937, 10.865], [13.8, 4.681, 14.712], [3.865, 9.901, 10.052], [5.771, 10.077, 7.474], [1.497, 7.22, 4.079], [1.977, 10.668, 0.275], [10.236, 8.002, 10.932], [3.373, 2.944, 1.885], [2.751, 6.683, 1.453], [6.19, 10.54, 13.459], [12.752, 7.469, 11.944], [13.036, 13.435, 1.145], [9.191, 4.807, 9.376], [6.633, 13.937, 5.203], [13.876, 1.658, 1.816], [12.802, 10.146, 5.039], [13.78, 7.755, 6.596], [5.162, 5.849, 9.833], [10.824, 13.284, 6.273], [9.32, 14.739, 2.994], [4.568, 12.784, 13.85], [11.151, 5.119, 5.361], [6.608, 3.37, 8.421], [2.104, 14.407, 1.704], [14.094, 12.375, 6.821], [12.847, 11.819, 9.33], [14.544, 5.37, 8.242], [13.987, 13.64, 13.357], [8.367, 1.503, 10.475], [10.379, 8.83, 3.365], [7.41, 2.579, 2.996], [7.774, 1.442, 14.367], [10.931, 12.428, 3.643], [2.415, 14.482, 6.268], [6.0, 7.994, 3.809], [1.766, 14.774, 13.794], [2.632, 4.849, 5.151], [1.184, 13.005, 10.135], [5.025, 1.075, 3.597], [8.28, 7.14, 2.236], [6.59, 5.129, 0.256], [9.35, 10.141, 14.441], [4.052, 9.481, 1.894], [2.675, 7.189, 9.54], [4.952, 5.251, 2.842], [10.363, 3.457, 2.382], [1.525, 7.453, 12.467], [3.94, 12.903, 10.356], [10.501, 13.096, 13.377], [8.108, 14.329, 8.561], [8.683, 7.747, 13.187], [10.112, 10.613, 7.588], [0.232, 3.704, 6.113], [1.502, 10.597, 7.053], [10.949, 5.632, 0.745], [2.71, 2.375, 8.367], [4.502, 1.562, 10.31], [8.352, 7.073, 7.781], [13.074, 10.233, 12.743], [11.615, 14.431, 9.449], [0.697, 1.24, 10.603], [11.813, 1.243, 5.487], [0.726, 4.142, 11.33], [4.588, 6.572, 13.722], [7.733, 4.526, 12.357], [7.671, 13.414, 1.12], [13.71, 1.115, 8.368], [11.908, 9.653, 0.572], [4.903, 11.736, 3.605], [14.493, 4.393, 2.619], [9.676, 12.13, 10.914], [0.475, 8.269, 0.275], [10.485, 1.111, 13.343], [8.121, 1.31, 6.359], [1.268, 10.259, 11.547], [4.635, 1.964, 14.406], [12.32, 6.746, 3.156], [8.119, 9.631, 5.884], [6.636, 14.72, 12.309], [14.755, 9.162, 9.125], [4.438, 3.98, 11.95], [3.839, 8.735, 5.87]]}}, "structure_relaxed_by_dft": {"cubic_cell_side_angstrom": 15.106, "positions_angstrom": {"Ag": [[8.771, 5.139, 4.073], [12.741, 3.791, 9.19], [0.332, 12.895, 2.905], [3.954, 6.462, 7.327], [5.184, 14.207, 1.608], [11.563, 0.98, 1.29]], "Se": [[10.374, 4.367, 13.385], [14.795, 10.378, 3.336], [11.402, 7.362, 6.872], [10.582, 3.645, 7.703], [2.228, 12.617, 4.915], [4.437, 2.617, 6.875], [1.436, 4.277, 13.91]], "Te": [[6.699, 5.971, 5.983], [4.483, 13.489, 7.873], [12.944, 4.433, 11.898], [7.553, 11.309, 2.251], [14.556, 0.535, 4.554], [7.265, 11.812, 10.873], [14.021, 4.626, 14.987], [4.126, 9.276, 10.511], [5.83, 9.907, 8.161], [1.626, 7.288, 4.185], [1.866, 11.001, 0.633], [10.505, 8.21, 11.114], [3.474, 2.887, 1.802], [2.937, 6.817, 1.654], [6.468, 11.106, 13.39], [12.996, 7.587, 12.104], [13.311, 13.743, 1.296], [9.102, 5.054, 9.249], [6.832, 14.314, 5.361], [14.158, 1.839, 2.111], [13.089, 10.413, 5.169], [14.185, 7.794, 6.698], [5.384, 5.678, 9.796], [10.982, 13.436, 6.652], [9.749, 14.999, 3.126], [5.162, 13.566, 13.986], [11.296, 5.194, 5.454], [6.611, 3.668, 8.138], [2.351, 14.409, 1.648], [14.237, 12.377, 6.978], [13.274, 11.507, 9.727], [14.82, 5.483, 8.296], [14.451, 13.748, 13.878], [9.488, 1.24, 10.372], [10.58, 8.897, 3.307], [7.396, 2.63, 3.178], [8.161, 1.616, 14.547], [11.181, 12.664, 3.957], [2.431, 14.708, 6.518], [6.28, 8.215, 4.088], [1.533, 0.347, 14.27], [2.679, 4.899, 5.372], [0.787, 13.208, 10.235], [5.194, 0.914, 3.731], [8.367, 7.294, 2.182], [6.85, 5.138, 0.172], [9.684, 10.465, 14.619], [3.946, 9.805, 2.225], [2.42, 7.284, 9.555], [5.013, 5.112, 2.708], [10.332, 3.46, 2.228], [1.435, 7.582, 12.989], [3.543, 13.34, 10.492], [10.639, 13.356, 13.684], [7.832, 15.077, 8.591], [8.807, 8.077, 13.281], [10.136, 10.829, 7.939], [0.336, 3.679, 6.293], [1.554, 10.847, 6.872], [11.166, 5.624, 0.702], [2.683, 2.13, 8.78], [4.507, 1.387, 10.726], [8.614, 7.482, 7.609], [13.549, 10.504, 12.583], [11.741, 14.639, 9.878], [0.437, 1.105, 11.051], [12.19, 1.106, 5.907], [0.64, 4.038, 11.512], [4.829, 6.503, 13.94], [8.048, 5.072, 12.672], [8.022, 13.821, 1.226], [13.765, 1.221, 8.657], [11.878, 9.593, 0.903], [5.201, 11.978, 3.664], [14.85, 4.598, 2.591], [10.117, 12.297, 11.163], [0.436, 8.634, 0.322], [10.851, 1.1, 13.702], [8.205, 1.534, 6.268], [1.24, 10.227, 11.843], [4.757, 2.094, 14.603], [12.573, 6.727, 3.157], [8.174, 10.095, 6.056], [7.103, 0.012, 12.549], [0.179, 9.174, 9.221], [4.491, 4.003, 12.105], [4.081, 9.039, 6.165]]}}, "run_times": ["melt and quench on the learned potential PET-MAD-S 1.6 (with VASP's single points, to correct its pressure), 6 runs (100 atoms): 3,601 to 6,275 s each on 4 vCPUs (AMD EPYC, Intel Xeon).", "r²SCAN+rVV10 relaxation in VASP, 6 runs (100 atoms): 1,071 to 4,260 s each on 16 vCPUs (AMD EPYC, Intel Xeon).", "a step, with no result, 4 runs: 69 to 152 s each on 16 vCPUs (AMD EPYC, Intel Xeon).", "r²SCAN+rVV10 elastic constants in VASP, 6 runs (100 atoms): 1,348 to 2,783 s each on 16 vCPUs (AMD EPYC, Intel Xeon).", "HSE06 levels in VASP, 4 runs (100 atoms): 230 to 407 s each on 16 vCPUs (AMD EPYC, Intel Xeon).", "r²SCAN optical spectrum in VASP, 4 runs (100 atoms): 455 to 1,159 s each on 16 vCPUs (AMD EPYC, Intel Xeon)."]}